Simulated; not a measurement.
{"formula": "Ti2Co12P7", "space_group": "P-6", "property": "magnetic ground state among collinear orders", "method": {"name": "r²SCAN", "program": "dft", "known_error": "On metals of V to Ni other than oxides and halides in our tests, it told rightly whether a magnet has a net moment or is an antiferromagnet in 82 of 96, made strong magnets' net moments 14% too large on average, and gave moments to 13 of 22 that have no magnetic order. Its competing phases and elements may have used one too. Put on one zero, their energies agreed within 0.13 meV per atom in nine of ten, but about one magnetic run in fifty ended in another state."}, "notes": ["The moments are spins alone, and a site's is that within a sphere whose radius is about 0.4 of its atom's shortest bond.", "A label such as Ti1 counts that element's sites, in the structure's order.", "The polarisation is averaged over about 0.1 eV.", "Moments that are too large can reverse the polarisation's sign, as they do in iron.", "In our tests r²SCAN made most magnetic metals' net moments too large, a few by over half. A weak moment can be several times too large, and even a large one may not be real."], "caution": "Some of these results are doubtful; see the notes after them.", "structure": {"cell": {"a": 8.781, "c": 3.477}, "sites": [["Ti", "1a", 0, 0, 0], ["Ti", "1d", "1/3", "2/3", 0.5], ["Co", "3j", 0.1038, 0.3978, 0], ["Co", "3j", 0.3902, 0.2145, 0], ["Co", "3k", 0.0526, 0.772, 0.5], ["Co", "3k", 0.5338, 0.1016, 0.5], ["P", "1e", "2/3", "1/3", 0], ["P", "3j", 0.0825, 0.6285, 0], ["P", "3k", 0.2537, 0.0428, 0.5]], "relaxed_in": "r²SCAN", "starting_structure": "a calculated one from the Materials Project"}, "values": {"magnetic_order": "ferromagnetic", "kind_of_order_is_decided_in_this_method": true, "net_moment_μB_per_formula_unit": 7.44, "magnetisation_T": 0.37, "site_moments_μB": {"Ti1": 0.35, "Ti2": 0.16, "Co1": 0.49, "Co2": 0.45, "Co3": 0.4, "Co4": 1.22, "P1": -0.04}, "spin_polarisation_at_fermi_level_percent": 35, "list_of_orders": [{"order": "parallel spins", "energy_meV_per_magnetic_atom": 0}, {"order": "spins opposed in 1/4 of the Co2–Co4 pairs at 2.62 Å, 2/3 of the Co4–Co4 pairs at 3.06 Å and none at 3.48 Å (0.2 to 1.3 μB on only 8/9 of the Co)", "energy_meV_per_magnetic_atom": 79}, {"order": "spins opposed in none of the Co4–Co4 pairs at 3.06 Å and all at 3.48 Å (1.4 μB on only 1/3 of the Co)", "energy_meV_per_magnetic_atom": 155}]}, "ground_state": {"method": "r²SCAN", "program": "dft", "energy_above_hull_meV_per_atom": 0}, "notes_on_the_results": {"notes": ["By their coarse meshes of k-points, the list's energies can be several meV off.", "This is the lowest state found from 18 collinear starts. The list's distances and energies, per magnetic atom, are from rougher runs with fewer k-points, on the structure relaxed from parallel spins. With the two compared states relaxed and with the full k-points, the best other state (spins opposed in none of the Co2–Co4 pairs at 2.62 Å, 2/3 of Co4–Co4 at 3.06 Å and none at 3.48 Å) lies 72 meV per magnetic atom higher. The list leaves out the state without moments, which lies at +386. The atoms that count as magnetic here are 1/4 of the Co.", "It isn't a half-metal: the minority spin has a gap of 0.08 eV, but the Fermi level lies 0.07 eV below it."]}}